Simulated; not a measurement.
{"formula": "PbWO4", "space_group": "I4_1/a", "property": "relaxed structure and ground state", "method": {"name": "PBEsol", "program": "dft", "in_general": "The crystal is relaxed with density functional theory in a plane-wave PAW code, using PBEsol, a GGA functional, with spin. DFT starts from a learned potential's guess (PET-MAD or PET-OMat) where that lies near the starting structure, and from the starting structure too where the guess goes far. A few collinear magnetic orders are tried wherever a moment survives, and the relaxation keeps the starting symmetry unless such an order lowers it. All this is at 0 K, for perfectly ordered crystals, without zero-point energy, spin–orbit coupling, a Hubbard U or long-range dispersion forces.", "caveats": ["Spin–orbit coupling, which is left out, may narrow this gap. In our tests on 186 insulators with lead, pooled over methods from PBE and r²SCAN to hybrids and G₀W₀, it took 0.3 eV off the gap in the median, and up to 1.4."]}, "values": {"volume_Å3_per_atom": 14.81, "density_g_per_cm3": 8.5, "formation_energy_eV_per_atom": -1.94, "band_gap_eV": 3.16, "least_direct_gap_eV": 3.28, "magnetic_order": "none"}, "structure": {"origin_choice": 2, "cell": {"a": 5.458, "c": 11.936}, "sites": [["Pb", "4a", 0, 0.25, 0.125], ["W", "4b", 0, 0.25, 0.625], ["O", "16f", 0.1443, 0.018, 0.7081]], "relaxed_in": "PBEsol", "starting_structure": "a measured one from the Crystallography Open Database", "before_relaxation": {"space_group": "I4_1/a", "origin_choice": 2, "cell": {"a": 5.432, "c": 12.048}, "sites": [["Pb", "4a", 0, 0.25, 0.125], ["W", "4b", 0, 0.25, 0.625], ["O", "16f", 0.1416, 0.0158, 0.7092]]}}, "measured": ["Measured at 290 K: a = 5.432 Å and c = 12.048 Å (Chipaux et al., Journal of Alloys and Compounds, 2001; COD 9009813). The relaxed volume is the same. In the measured cell, the relaxed fractional coordinates put every atom within 0.03 Å of its measured place."], "notes_on_the_results": {"notes": ["Relaxed PbWO₄: space group I4_1/a, 12 atoms in the primitive cell, 14.81 Å³ per atom, 8.50 g/cm³", "Neighbours: Pb has 8 O (4 at 2.59 and 4 at 2.63 Å) [PbO₈ triangular dodecahedron]. W has 4 O at 1.79 Å [WO₄ tetrahedron]. O has 1 W at 1.79 Å and 2 Pb at 2.59 and 2.63 Å. The shortest Pb–W distance is 3.86 Å.", "Formation energy: −1.940 eV per atom, from fcc Pb (space group Fm-3m), bcc W (space group Im-3m) and O₂ molecules.", "Magnetism: no moments survive from a start with parallel spins.", "Band gap (PBEsol): 3.16 eV, indirect, from a point near k = (0.34, 0.4, 0) to a point near k = (0.47, 0.01, 0). The least direct gap is 3.28 eV, at a point near k = (0.46, 0, 0). Spin–orbit coupling, which is left out, may narrow this gap. In our tests on 186 insulators with lead, pooled over methods from PBE and r²SCAN to hybrids and G₀W₀, it took 0.3 eV off the gap in the median, and up to 1.4. Here k is in the reciprocal axes of the conventional cell."]}, "run_times": {"this_calculation": ["PBEsol single point (12 atoms, 75 k-points, spin-polarised): 6 s on 4 vCPUs (Intel Xeon).", "PBEsol relaxation (12 atoms, 75 k-points, 7 steps): 59 s on 4 vCPUs (Intel Xeon).", "PBEsol relaxation (12 atoms, 200 k-points, 2 steps): 4 s on 16 vCPUs (Intel Xeon).", "PBEsol single point with band energies, 3 runs (12 atoms, 75 k-points): from 4 s (bands at 15 k-points) to 18 s (bands at 51 k-points) on 4 vCPUs (Intel Xeon), summing to 35 s.", "Together these used 7.7 vCPU-minutes."]}}